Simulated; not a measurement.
{"formula": "Sr3PtP2", "space_group": "Pnma", "property": "refractive index and optical absorption", "method": {"name": "r²SCAN+rVV10 by independent particles, moved to HSE06's gap, without excitons, local fields, phonons or spin–orbit coupling", "program": "dft", "known_error": "In our tests on 54 crystals with direct gaps over 1.2 eV, it missed the refractive index measured below the gap by 3% on average, while Abbe numbers were about a quarter too high, and absorption near the edge was often only half the measured."}, "notes": ["The onsets share the error of HSE06's gap. In our tests on nine compounds of Pd, Pt or Ir without moments, none an oxide, fluoride or chloride, HSE06 missed the measured gap by 0.3 eV on average, either way.", "Coordinates of k are in the reciprocal axes of the conventional cell."], "caution": "Some of these results are doubtful; see the notes after them.", "values": {"refractive_index_at_long_wavelengths": 3.46, "electronic_permittivity": 11.9, "refractive_index_at_589_nm": 3.65, "refractive_index_at_589_nm_by_polarisation": {"along a": 3.96, "along b": 3.35, "along c": 3.62}, "birefringence_at_long_wavelengths": 0.549, "birefringence_at_589_nm": 0.612, "abbe_number": null, "onset_of_direct_absorption_at_1_per_μm_eV": 0.67, "onset_above_band_gap_eV": 0.1, "onset_of_direct_absorption_at_10_per_μm_eV": 1.64, "direct_absorption_at_589_nm_per_μm": 19, "efficiency_of_an_ideal_solar_cell_0.5_μm_thick_by_direct_absorption_percent": 17.1}, "structure": {"cell": {"a": 11.854, "b": 4.376, "c": 12.034}, "sites": [["Sr", "4c", 0.0583, 0.25, 0.1196], ["Sr", "4c", 0.2083, 0.25, 0.8056], ["Sr", "4c", 0.3785, 0.25, 0.0505], ["Pt", "4c", 0.1203, 0.25, 0.3592], ["P", "4c", 0.3047, 0.25, 0.4848], ["P", "4c", 0.4718, 0.25, 0.813]], "relaxed_in": "r²SCAN+rVV10", "starting_structure": "a guess, made by putting other elements into a known structure and scaling its cell"}, "ground_state": {"method": "r²SCAN+rVV10", "program": "dft", "energy_above_hull_meV_per_atom": 65, "magnetic_order": "none"}, "notes_on_the_results": {"notes": ["Every transition is moved up by 0.35 eV, which makes the least direct gap 0.60 eV, as in HSE06. The band gap in HSE06 is 0.57 eV, and without phonons nothing is absorbed between the two.", "The transition across r²SCAN+rVV10's least direct gap, at a point near k = (0, 0, 0.08), is forbidden or nearly so: its Kane energy 2|p|²/m is under 0.01 eV. The first transition at that point whose mean Kane energy is 1 eV or more lies 1.51 eV higher.", "Some polarisation reaches 1 per μm at 0.65 eV, and at 0.79 eV all of them do, a spread of 0.14 eV. By axis, it is first reached at 0.78 eV along a, 0.65 eV along b and 0.79 eV along c.", "Up to 8 eV, the mean ε₂, smoothed by 0.1 eV, has peaks of 11 at 2.7 eV and 10 at 3.7 eV.", "Light of 589 nm lies above the direct gap, so the index there is the real part of a complex one, which we haven't tested and which can change fast with the wavelength. The mean index rises by 0.0136 from 656 to 486 nm, for an Abbe number of 195.0, which doesn't count, since the crystal absorbs at or near those wavelengths.", "Sunlight (AM1.5G) offers 63.6 mA/cm² above the band gap of 0.57 eV, of which a film 500 nm thick on a mirror, with no reflection at its front, absorbs 60.5. With only the radiative loss of a perfect absorber with that gap, a film's efficiency would be 17.1%. That is as uncertain as the absorption near the edge.", "The shift exceeds the gap that it corrects, so the strength of the absorption near the edge is uncertain. If p, d or f levels of Pt form a band edge, spin–orbit coupling mixes them, which can brighten a weak or forbidden transition, though not one that parity forbids, and can shrink the spread between polarisations.", "The remaining notes are on the crystal's structure and ground state.", "In r²SCAN+rVV10, a gap as narrow as this crystal's is often half the real one, or less."]}, "run_times": {"this_property": ["HSE06 single point with band energies, 3 runs (24 atoms, 24 k-points): from 77 s to 97 s (both of those: bands at 7 k-points) on 32 vCPUs (Intel Xeon), summing to 4.5 min.", "r²SCAN+rVV10 single point with independent-particle optics (24 atoms, 72 k-points, 309 bands, k·p interpolation between the k-points): 2.0 min on 16 vCPUs (Intel Xeon).", "r²SCAN+rVV10 single point with independent-particle optics (24 atoms, 72 k-points, 1 k-point for the optics, 111 empty bands): 18 s on 16 vCPUs (AMD EPYC).", "Together these used 3.0 vCPU-hours."]}}